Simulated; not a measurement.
{"formula": "V2Rh5Ir", "space_group": "Amm2", "property": "Mössbauer parameters", "of": {"nucleus": "193Ir"}, "method": {"name": "r²SCAN", "program": "dft", "known_error": "These runs use's own PAW data, which differ from the ground state's."}, "notes": ["Spin–orbit coupling is left out, which can move the gradients at and beside Ir. In our tests it moved some heavy elements' by next to nothing, and Bi's in Bi₂Se₃ by over half.", "Where the asymmetry is near 1, the signs and Vzz's axis say little."], "structure": {"cell": {"a": 4.289, "b": 5.375, "c": 9.349}, "sites": [["V", "2a", 0, 0, 0], ["V", "2b", 0.5, 0, 0.3357], ["Rh", "2a", 0, 0, 0.5], ["Rh", "4d", 0, 0.2482, 0.2511], ["Rh", "4e", 0.5, 0.2493, 0.0844], ["Ir", "2b", 0.5, 0, 0.8355]], "relaxed_in": "r²SCAN", "starting_structure": "a calculated one from the Open Quantum Materials Database"}, "values": {"sites": {"Ir": {"isomer_shift_mm_per_s": 1.2, "quadrupole_splitting_mm_per_s": 1.21, "Vzz_1e21_V_per_m2": 6.93, "asymmetry": 0.92, "Vzz_axis": "along b (towards a neighbouring V)"}}}, "ground_state": {"method": "r²SCAN", "program": "dft", "energy_above_hull_meV_per_atom": 0, "magnetic_order": "none"}, "notes_on_the_results": {"notes": ["The parameters are for atoms at rest. Velocities are for the γ ray of 73 keV. The splitting has the sign of eQVzz, for the ground level's tabulated quadrupole moment Q of +751 mb (Stone, IAEA, INDC(NDS)-0833, 2021).", "By Löwdin's projections in the DFT code, Ir's d orbitals hold 7.88 electrons, and dxy + dx²−y² − (dxz + dyz)/2 − dz² is 0.00, with z along the axis of Vzz. These counts move charge from anions to cations, so they compare only between sites with like neighbours, and to about 0.03 electron. A positive imbalance makes Vzz more positive, but uneven p orbitals, which aren't counted, often outweigh it.", "The isomer shift is against Ir metal, from the density at the nucleus by a straight line that is fitted to the measured shifts of 7 sites. So few sites make the known error itself unsure, and five of them are complex ions, which we calculated in salts of our own choice."]}, "run_times": {"this_property": ["r²SCAN single point with electric field gradients (8 atoms, 3,510 k-points): 86 s on 4 vCPUs (Intel Xeon).", "r²SCAN single point with electric field gradients on a coarser k-mesh as a check (8 atoms, 1,728 k-points): 56 s on 4 vCPUs (Intel Xeon).", "r²SCAN single point (8 atoms, 864 k-points): 68 s on 4 vCPUs (AMD EPYC).", "Together these used 14 vCPU-minutes."]}}